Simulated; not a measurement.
{"formula": "CsIn2ZrCl8", "space_group": "P-1", "property": "orbital make-up of the electronic states", "method": {"name": "r²SCAN+rVV10, with Löwdin's projections of the states", "program": "our DFT code", "known_error": "In our tests on 61 crystals, our DFT code and VASP agreed within 0.05 eV on a centre and 1 point on a share nine times in ten, but another choice of orbitals often changes a share by 10 to 60% of itself, and typically moves a centre by 0.1 eV, or by 0.3 for an early metal's d and 0.7 for a metal's p."}, "notes": ["Our DFT code projects the states on free atoms' orbitals, made orthogonal by Löwdin's method, and our own script averages over energy, so counts and shares are approximate.", "A shell's centre is the mean energy of the middle 80% of its filled states, over all its element's atoms, and its marks are the means around their 10% and 90% points. Its count includes its share of the bonds, so a formally empty shell has one too.", "Energies are from the Fermi level, and states are counted down to −17 eV. A shell may have gaps between its marks, so its centre is a mean and needn't be a level. Weight in a distant band can pull a mark far out, and the centre too.", "Densities of states are of both spins, and are converged to about 5%, except beside narrow peaks and in dips. Those at the Fermi level are averaged over about 0.1 eV, so beside a steep edge they take in its tail.", "The empty d shell of Cs isn't projected on, though those of Ca, Sr and Ba are. So the other atoms' figures take in part of that weight, and can read up to about a fifth higher than they would beside one of those three.", "The rest of the states lies in shells that aren't named, such as most elements' outer s, or in no orbital, as between the atoms. Most metals' empty p shells aren't projected on, so their neighbours' counts and shares take in part of that weight.", "These states are calculated without spin–orbit coupling, which would split Cs 5p and In 5p."], "caution": "The crystal's structure or ground state is in some doubt; see the notes after the results.", "structure": {"cell": {"a": 6.937, "b": 6.655, "c": 8.093, "alpha": 99.03, "beta": 91.91, "gamma": 93.3}, "sites": [["Cs", "1a", 0, 0, 0], ["In", "2i", 0.2854, 0.509, 0.4989], ["Zr", "1e", 0.5, 0.5, 0], ["Cl", "2i", 0.0137, 0.7517, 0.5906], ["Cl", "2i", 0.2095, 0.6001, 0.1567], ["Cl", "2i", 0.2951, 0.287, 0.773], ["Cl", "2i", 0.5164, 0.2138, 0.1587]], "relaxed_in": "r²SCAN+rVV10", "starting_structure": "a calculated one from the Alexandria database"}, "values": {"filled_shells": {"Cs 5p": {"electrons_per_atom": 6.0, "centre_eV": -8.59, "lower_mark_eV": -8.6, "upper_mark_eV": -8.2}, "In 5s": {"electrons_per_atom": 1.4, "centre_eV": -4.48, "lower_mark_eV": -8.2, "upper_mark_eV": -0.2}, "In 5p": {"electrons_per_atom": 1.2, "centre_eV": null, "lower_mark_eV": null, "upper_mark_eV": -2.6}, "Zr 4d": {"electrons_per_atom": 2.4, "centre_eV": null, "lower_mark_eV": null, "upper_mark_eV": -3.6}, "Cl 3p": {"electrons_per_atom": 5.4, "centre_eV": -4.25, "lower_mark_eV": -5.7, "upper_mark_eV": -3.2}}, "states_at_the_fermi_level_per_eV_per_atom": 0.25, "mean_states_per_eV_per_atom_in_ranges_from_the_fermi_level": {"−1.5 to 0 eV": 0.056, "−0.3 to 0 eV": 0.23, "0 to 0.3 eV": 0.25, "0 to 1.5 eV": 0.37}, "shares_at_the_fermi_level_percent": {"In 5s": 60, "Cl 3p": 27, "Zr 4d": 7, "In 5p": 1, "the rest": 4}, "states_at_the_fermi_level_per_eV_per_atom_of_its_element": {"In 5s": 0.91, "In 5p": 0.021, "Zr 4d": 0.21, "Cl 3p": 0.1}}, "ground_state": {"method": "r²SCAN+rVV10", "program": "our DFT code", "energy_above_hull_meV_per_atom": 74, "magnetic_order": "none"}, "notes_on_the_results": {"notes": ["Part of In 5p lies far down, among the s bands, which pull its lower mark down to −16.7 eV, and can pull its centre too, which comes out at −6.93 eV, so neither is given as a value.", "Part of Zr 4d lies far down, among the s bands, which pull its lower mark down to −14.5 eV, and can pull its centre too, which comes out at −5.87 eV, so neither is given as a value.", "Within 1.5 eV of the Fermi level the density of states, per eV and atom and averaged over about 0.1 eV, is highest (1.70) at +1.25 eV. It stays above half of that from +1.12 to +1.43 eV. Unaveraged, it is under 0.002, as in a gap or a very light band, from about −2.02 to −0.42 eV.", "The remaining notes are on the crystal's structure and ground state.", "The crystal's relaxation moved far from the starting structure.", "The ground state's Fermi level lies about 0.4 eV above a gap of about 1.6 eV, with 1 electron between them for every 12 atoms, and about 0.4 eV below a gap of about 0.7 eV, with 1 hole between them for every 12 atoms.", "In our runs, under 1% of the halogen-rich crystals that began from a measured structure were metals without moments. So the real crystal may distort, split its valences or take moments, and have a gap, though HSE06 seldom opened one in such a metal's own structure."]}, "run_times": {"this_property": ["Our DFT code, r²SCAN+rVV10 single point with density of states (12 atoms, 150 k-points, 900-point k-mesh for the density of states): 2.0 min on 16 vCPUs (Intel Xeon)."]}}